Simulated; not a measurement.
{"formula": "Ca5(BO3)3F", "space_group": "Cm", "property": "relaxed structure and ground state", "method": {"name": "PBE+D3", "program": "dft", "in_general": "The crystal is relaxed with density functional theory in a plane-wave PAW code, using PBE+D3, with spin. That is PBE, a GGA functional, with the D3(BJ) correction for dispersion forces. DFT starts from a learned potential's guess (PET-MAD or PET-OMat) where that lies near the starting structure, and from the starting structure too where the guess goes far. A few collinear magnetic orders are tried wherever a moment survives, and the relaxation keeps the starting symmetry unless such an order lowers it. All this is at 0 K, for perfectly ordered crystals, without zero-point energy, spin–orbit coupling or a Hubbard U."}, "structure": {"cell": {"a": 8.129, "b": 16.077, "c": 3.533, "beta": 100.7}, "sites": [["Ca", "2a", 0, 0, 0], ["Ca", "4b", 0.1113, 0.3823, 0.293], ["Ca", "4b", 0.2343, 0.1784, 0.6354], ["B", "2a", 0.3534, 0, 0.6756], ["B", "4b", 0.4187, 0.304, 0.0491], ["O", "2a", 0.1808, 0, 0.5857], ["O", "4b", 0.0566, 0.145, 0.0599], ["O", "4b", 0.2626, 0.327, 0.8466], ["O", "4b", 0.4317, 0.228, 0.2375], ["O", "4b", 0.4406, 0.0745, 0.7215], ["F", "2a", 0.7941, 0, 0.3928]], "relaxed_in": "PBE+D3", "starting_structure": "a measured one from the Crystallography Open Database", "before_relaxation": {"space_group": "Cm", "cell": {"a": 8.129, "b": 16.051, "c": 3.539, "beta": 100.94}, "sites": [["Ca", "2a", 0, 0, 0], ["Ca", "4b", 0.1125, 0.3825, 0.2958], ["Ca", "4b", 0.2343, 0.1782, 0.6337], ["B", "2a", 0.3556, 0, 0.674], ["B", "4b", 0.42, 0.3043, 0.047], ["O", "2a", 0.1826, 0, 0.581], ["O", "4b", 0.0566, 0.1439, 0.055], ["O", "4b", 0.263, 0.3278, 0.843], ["O", "4b", 0.4359, 0.2293, 0.235], ["O", "4b", 0.444, 0.0737, 0.722], ["F", "2a", 0.7952, 0, 0.388]]}}, "values": {"volume_Å3_per_atom": 12.6, "density_g_per_cm3": 2.9, "formation_energy_eV_per_atom": -3.071, "band_gap_eV": 4.4, "least_direct_gap_eV": 4.4, "magnetic_order": "none"}, "measured": ["Measured at an unlisted temperature: a = 8.129 Å, b = 16.051 Å, c = 3.539 Å and β = 100.94° (Acta Crystallographica C 45, 1861, 1989; COD 2018872). The relaxed volume is 0.1% larger. In the measured cell, the relaxed fractional coordinates put every atom within 0.04 Å of its measured place."], "notes_on_the_results": {"notes": ["Relaxed Ca₅(BO₃)₃F: space group Cm, 18 atoms in the primitive cell, 12.60 Å³ per atom, 2.90 g/cm³", "Neighbours: Ca1 has 4 O (1 at 2.26, 1 at 2.30 and 2 at 2.38 Å) and 2 F at 2.36 and 2.46 Å [CaO₄F₂ octahedron, angles 81 to 101°]. Ca2 has 5 O at 2.28 to 2.35 Å and 1 F at 2.39 Å [CaO₅F octahedron, angles 80 to 99°]. Ca3 has 8 O (6 at 2.33 to 2.54 and 2 at 2.90 to 3.00 Å). B1 and B2 have 3 O at 1.38 to 1.39 Å. O1 has 1 B at 1.38 Å and 4 Ca (1 at 2.26, 1 at 2.30 and 2 at 2.90 Å). O2, O3 and O5 have 1 B at 1.38 to 1.39 Å and 3 Ca at 2.29 to 2.50 Å. O4 has 1 B at 1.39 Å and 4 Ca (3 at 2.28 to 2.54 and 1 at 3.00 Å). F has 4 Ca (1 at 2.36, 2 at 2.39 and 1 at 2.46 Å). The shortest Ca–B distance is 2.76 Å and Ca–Ca 3.53 Å.", "Formation energy: −3.071 eV per atom, from fcc Ca (space group Fm-3m), α-rhombohedral B (space group R-3m), O₂ molecules and F₂ molecules.", "Magnetism: no moments survive from a start with parallel spins.", "Band gap (PBE+D3): 4.40 eV, direct, at Γ."]}, "run_times": {"this_calculation": ["PBE+D3 single point, 2 runs (18 atoms): 14 s (48 k-points, spin-polarised) and 20 s (192 k-points) on 4 vCPUs (AMD EPYC).", "PBE+D3 relaxation (18 atoms, 48 k-points, 5 steps): 13 s on 4 vCPUs (AMD EPYC).", "PBE+D3 single point with band energies (18 atoms, 48 k-points, bands at 94 k-points): 9 s on 16 vCPUs (AMD EPYC).", "PBE+D3 single point with band energies (18 atoms, 48 k-points, bands at 15 k-points): 10 s on 4 vCPUs (AMD EPYC).", "s-dftd3, D3 dispersion energies at several volumes (18 atoms): 1 s on 4 vCPUs (AMD EPYC).", "Together these used 6.3 vCPU-minutes."]}}